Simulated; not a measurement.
{"formula": "CrOCl", "space_group": "Pmmn", "property": "the elastic constants, and the bulk, shear and Young's moduli", "method": {"name": "small strains, starting from the crystal as relaxed in r²SCAN", "program": "our DFT code", "run_in": "r²SCAN", "as_run": ["Our DFT code strained the relaxed crystal, in r²SCAN."], "by_quantity": ["bulk modulus: r²SCAN, Hill's mean"], "in_general": "The cell is strained slightly along each independent direction, its atoms are relaxed, and the elastic constants are read from the stresses, in the ground state's own method and magnetic order. The moduli are Hill's means for a dense polycrystal at 0 K. They say how a perfect crystal gives at first, and nothing of when it yields or breaks. Our DFT code, VASP or ABINIT gives the forces and stresses, and our own scripts fit the constants to them. Outside our DFT code they also relax the atoms, and they correct VASP's stress for its cutoff."}, "notes": ["Our DFT code strained the relaxed crystal, in r²SCAN."], "caution": "Some of these results are doubtful; see the notes after them.", "values": {"bulk_modulus_in_GPa": 37, "shear_modulus_in_GPa": 26, "Young's_modulus_in_GPa": 64}, "structure": {"origin_choice": 2, "cell": {"a": 3.192, "b": 3.861, "c": 8.024}, "sites": [["Cr", "2a", 0.25, 0.25, 0.1048], ["O", "2b", 0.25, 0.75, 0.0514], ["Cl", "2b", 0.25, 0.75, 0.6843]], "relaxed_in": "r²SCAN", "starting_structure": "a calculated one from the Materials Project"}, "notes_on_the_results": {"notes": ["Elastic constants in GPa (atoms relaxed under strains of about 1%, x along a and y in the plane of a and b): C₁₁ = 182, C₁₂ = 31.7, C₁₃ = 6.8, C₂₂ = 245, C₂₃ = 4.7, C₃₃ = 15.8, C₄₄ = 5.9, C₅₅ = 7.0, C₆₆ = 59.4.", "A polycrystal, by Hill's mean: bulk modulus 36.8 GPa, shear modulus 26.3 GPa, Young's modulus 63.7 GPa, Poisson's ratio 0.21. The crystal is so anisotropic that the mean is only a rough guide, since Reuss's and Voigt's bounds put the bulk modulus between 15.0 and 58.7 GPa and the shear modulus between 11.5 and 41.0 GPa."]}, "run_times": {"this_calculation": ["Our DFT code, r²SCAN relaxation in a fixed cell for the elastic constants, 6 runs (6 atoms, 180 k-points, spin-polarised): from 6 s (4 steps) to 15 s (5 steps) on 16 vCPUs, summing to 49 s.", "Our DFT code, r²SCAN relaxation in a fixed cell for the elastic constants (6 atoms, 180 k-points, spin-polarised, 1 step): 7 s on 4 vCPUs (AMD EPYC).", "Together these used 14 vCPU-minutes."]}}